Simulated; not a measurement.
{"formula": "Y3CuSnS7", "space_group": "P6_3", "property": "dielectric response", "method": {"name": "r²SCAN perturbation theory, at 0 K", "program": "dft", "known_error": "In our tests against measurements, in r²SCAN, electronic permittivities over 5, in transition metals' compounds, were typically 16% too high (12 crystals), and static ones under 20 in those compounds were 13% off (10, mostly measured at room temperature)."}, "notes": ["Our six compounds of Cu had electronic permittivities 15 to 38% too high.", "The indices and the reflectance, at normal incidence, hold well below the gap and above the vibrations, and the polarisability is by Clausius and Mossotti's relation. A single permittivity is a mean over directions, and the single index and the reflectance follow from the mean electronic permittivity. The principal indices are listed lowest first, and the birefringence is their spread.", "Tensors have x along a and y in the plane of a and b, and a Born tensor is that of the atom at its site's listed position, with a row for each direction of the field. An element's sites are numbered in the structure's order.", "The listed frequencies are harmonic, at Γ and transverse, with each degenerate set given once. Stability away from Γ wasn't calculated.", "The static permittivity is for a cell that keeps its shape, so it leaves out any part from a piezoelectric strain.", "The values leave out spin–orbit coupling.", "The remaining notes are on the crystal's structure and ground state.", "r²SCAN puts Cu's and Ag's filled d levels too high, so such a compound's gap is typically 0.6 to 1.1 eV too narrow, and can close."], "caution": "Some of these results are doubtful; see the notes after them.", "values": {"static_permittivity": 15.4, "electronic_permittivity": 7.07, "ionic_permittivity": 8.34, "refractive_index": 2.66, "principal_refractive_indices": [2.648, 2.664, 2.664], "birefringence": 0.016, "reflectance_below_the_gap": 0.206, "electronic_polarisability_Å3_per_formula_unit": 41.0, "static_permittivity_tensor": [[15.7, 0, 0], [0, 15.7, 0], [0, 0, 14.7]], "electronic_permittivity_tensor": [[7.1, 0, 0], [0, 7.1, 0], [0, 0, 7.01]], "born_charges_e": [{"site": "Y", "mean": 4.02, "tensor": [[3.46, -0.09, -0.19], [0.02, 4.82, -0.37], [-0.08, 0.27, 3.77]]}, {"site": "Cu", "mean": 0.24, "tensor": [[0.25, -0.04, 0], [0.04, 0.25, 0], [0, 0, 0.2]]}, {"site": "Sn", "mean": 3.4, "tensor": [[3.29, 0.11, 0], [-0.11, 3.29, 0], [0, 0, 3.61]]}, {"site": "S1", "mean": -2.25, "tensor": [[-2.13, -0.05, 0], [0.05, -2.13, 0], [0, 0, -2.48]]}, {"site": "S2", "mean": -2.21, "tensor": [[-2.38, 0.15, -0.11], [0.18, -2.28, 0.1], [-0.42, 0.01, -1.98]]}, {"site": "S3", "mean": -2.27, "tensor": [[-2.83, -0.02, -0.12], [-0.15, -1.73, 0.33], [-0.1, 0.22, -2.24]]}], "infrared_active_frequencies_cm-1": [45, 74, 84, 98, 115, 127, 138, 176, 186, 193, 206, 206, 213, 217, 231, 247, 281, 325, 331, 348, 361, 388], "permittivity_that_each_adds": [0.02, 0.21, 0.11, 0.07, 1.08, 0.11, 0.27, 0.24, 0.69, 0.4, 1.14, 0.48, 0.64, 0.86, 1.48, 0.05, 0.2, 0.05, 0.03, 0.01, 0.12, 0.07], "other_optical_frequencies_cm-1": [58, 77, 87, 93, 96, 104, 119, 123, 155, 163, 183, 193, 210, 217, 232, 235, 244, 266, 268, 317, 330, 354, 369, 385], "highest_polar_longitudinal_frequency_cm-1": 397}, "structure": {"cell": {"a": 9.736, "c": 6.259}, "sites": [["Y", "6c", 0.1526, 0.3602, 0], ["Cu", "2a", 0, 0, 0.3847], ["Sn", "2b", "1/3", "2/3", 0.5648], ["S", "2b", "1/3", "2/3", 0.184], ["S", "6c", 0.0831, 0.5612, 0.7449], ["S", "6c", 0.1161, 0.2607, 0.4173]], "relaxed_in": "r²SCAN", "starting_structure": "a calculated one from the Materials Project"}, "ground_state": {"method": "r²SCAN", "program": "dft", "energy_above_hull_meV_per_atom": 15, "magnetic_order": "none"}, "notes_on_the_results": {"notes": ["The k-mesh may be coarse for the vibrations. It wasn't refined further, since a small error in their forces would change the static permittivity by under 4%.", "Of the 8.34 that the ions add to the mean permittivity, 1.48 comes from the vibration at 231 cm⁻¹ (kinetic energy 81% S and 16% Y), 1.14 from that at 206 cm⁻¹ (87% S) and 1.08 from that at 115 cm⁻¹ (43% Y, 39% Cu and 17% S). The lowest vibration that adds 0.1 or more is at 74 cm⁻¹ (86% Cu), and adds 0.21. The polar vibrations' mean frequency, weighted by what each adds and taken over inverse squares, is 165 cm⁻¹.", "The lowest optical vibration's kinetic energy is 79% Y and 20% S, and the highest one's 82% S and 18% Sn."]}, "run_times": {"this_property": ["r²SCAN DFPT Γ-point phonons, permittivity and Born charges with their ground state (24 atoms, 45 k-points, further k-points of its own for the field's response): 2.2 min on 16 vCPUs (AMD EPYC)."]}}